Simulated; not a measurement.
{"formula": "Tl4CeU3S12", "space_group": "Im-3m", "property": "Bader charges", "method": {"name": "r²SCAN+rVV10, with Bader's analysis of the density", "program": "our DFT code", "known_error": "In our tests on over 100 crystals, our DFT code's and VASP's mean charges of an element differed by 0.01 e in the median, and by about 0.3 e at most, in perchlorates, where our DFT code's match a calculation with all the electrons."}, "notes": ["Sites are numbered by element in the order of the structure's list, and are given only where an element's atoms differ by 0.05 e or more.", "A range is over the atoms of one site, which the magnetic order or its distortion makes unlike.", "A Bader charge is not an oxidation state: in a salt it's usually smaller, and in an alloy it also counts how the atoms share the space.", "Our own script averages the atoms' charges, and gives any maximum of the density on a bond between two like atoms of a non-metal or metalloid to those atoms.", "The values leave out spin–orbit coupling.", "The remaining notes are on the crystal's structure and ground state.", "r²SCAN leaves the 4f electron of trivalent Ce at the Fermi level, which can make an insulator a metal. A partly filled 4f shell has several states in r²SCAN, and a calculation can end in one that is up to 0.1 eV per atom above the lowest.", "A partly filled 5f shell has several states in r²SCAN, and a calculation can end in one that is up to 0.1 eV per atom above the lowest, with another gap and another ranking of the magnetic orders.", "The ground state's moments on uranium are the spins alone, without the orbital moments that spin–orbit coupling brings. The real moments on uranium, and their order, may be quite different, or they may vanish.", "r²SCAN puts the filled 5f levels of uranium too high and the empty ones too low, so the real gap may be much wider than r²SCAN's.", "The ground state's band edges weren't searched for again with spin–orbit coupling, so its gap with that may be too wide. The ground state's two gaps alone don't show whether spin–orbit coupling has inverted the bands.", "With spin–orbit coupling a gap in r²SCAN+rVV10 is usually too narrow, unless the bands are inverted, so it needn't be nearer the real one than the gap without.", "r²SCAN+rVV10 can choose the wrong magnetic order, or give one to a crystal that really has none."], "caution": "The crystal's structure or ground state is in some doubt; see the notes after the results.", "structure": {"cell": {"a": 10.358}, "sites": [["Tl", "8c", 0.25, 0.25, 0.25], ["Ce", "2a", 0, 0, 0], ["U", "6b", 0, 0.5, 0.5], ["S", "12d", 0.25, 0, 0.5], ["S", "12e", 0.2568, 0, 0]], "relaxed_in": "r²SCAN+rVV10", "starting_structure": "a calculated one from the Alexandria database"}, "values": {"mean_charges_e": {"Tl": 0.72, "Ce": 1.95, "U": 2.17, "S": -0.95}, "charges_of_unlike_sites_e": {"S1": -0.94, "S2": {"from": -0.97, "to": -0.92}}, "mean_basin_volumes_Å3": {"Tl": 32.4, "Ce": 17.9, "U": 17.7, "S": 29.6}}, "ground_state": {"method": "r²SCAN+rVV10", "program": "our DFT code", "energy_above_hull_meV_per_atom": 106, "magnetic_order": "antiferromagnetic"}, "notes_on_the_results": {"notes": ["The remaining notes are on the crystal's structure and ground state.", "A distortion to a lower symmetry shifts atoms by up to 0.04 Å, which is averaged out in the structure that is given.", "Its Ce comes out tetravalent, with no moment, which is doubtful in a compound without N, O, F or Cl: in our tests Ce was trivalent in all 30 such compounds that had a gap and a measured structure, though most of their formulas ask for that. So the real crystal, if it exists, may have moments on Ce, and then a narrower gap or none, whatever the method's usual error."]}, "run_times": {"this_property": ["Our DFT code, r²SCAN+rVV10 single point with Bader charges (40 atoms, 36 k-points, spin-polarised): 3.3 min on 16 vCPUs (Intel Xeon)."]}}